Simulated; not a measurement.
{"formula": "LaCuZn2Al", "space_group": "Imm2", "property": "optical response and colour of a metal", "method": {"name": "r²SCAN", "program": "dft", "known_error": "In our tests on 21 metals, its reflectance near 633 nm missed the measured one by 4 percentage points in the median, but by 19 to 28 in copper, TiN and AuAl₂, and in an earlier test by 38 in VN."}, "notes": ["The spectrum is that of independent particles, without local fields or spin–orbit coupling. The free electrons' damping isn't calculated, but taken as 0.1 eV. The transitions between bands are smeared by 0.1 eV, and their lifetimes, which would smooth peaks and dips, are left out.", "A reflectance is a flat surface's at normal incidence, and the colour is that of its mirror reflection in daylight. They and ε are means over polarisations. The film is free-standing and has that mean ε, and the sunlight is AM1.5G. The sphere is far smaller than the wavelength, and a value for a range is a mean over photon energy. The dip is the lowest clear local minimum from 390 to 750 nm, and its place is only rough.", "r²SCAN puts the filled d bands of Cu too high, so any transitions from them begin too low, in a true metal by some tenths of an eV. r²SCAN misplaces the f levels of La, so the transitions from or to them are unreliable.", "The lowest plasmon is taken as the first energy at which ε₁ rises through zero with an ε₂ under 2, or under 5 if that zero is sharp. The strongest peak of energy loss can lie far higher. Over 8 eV ε₁ often grazes zero, so the plasmon can be many eV wide, and another zero could have counted. Its energy hasn't been tested against measurement."], "structure": {"cell": {"a": 4.21, "b": 4.244, "c": 10.662}, "sites": [["La", "2a", 0, 0, 0], ["Cu", "2a", 0, 0, 0.3798], ["Zn", "2a", 0, 0, 0.6135], ["Zn", "2b", 0, 0.5, 0.2536], ["Al", "2b", 0, 0.5, 0.7543]], "relaxed_in": "r²SCAN", "starting_structure": "a calculated one from the Alexandria database"}, "values": {"unscreened_plasma_energy_of_free_electrons_eV": 4.86, "least_unscreened_plasma_energy_over_polarisations_eV": 4.23, "polarisation_of_plasmon_and_onset": "along a", "lowest_plasmon_eV": 12.89, "interband_onset_eV": null, "reflectance_percent": {"450 nm": 58, "550 nm": 54, "633 nm": 51, "650 nm": 51}, "permittivity_at_633_nm": {"ε1": -1.5, "ε2": 16}, "dip_in_reflectance": {"wavelength_nm": 640, "reflectance_percent": 51}, "interband_ε2": {"0.5 eV": 69, "0.75 eV": 57, "1 eV": 35, "1.25 eV": 20, "1.5 eV": 14, "2 eV": 16, "3 eV": 8.3, "5 eV": 8.0}, "plasmonic_quality_−ε1/ε2_at_633_nm": 0.09, "colour_CIELAB": {"L*": 79, "a*": -2, "b*": -3, "C*": 3}, "sunlight_absorbed_by_an_opaque_piece_percent": 37, "daylight_through_a_10_nm_film_percent": 26, "width_of_hyperbolic_range_eV": 0.0, "absorption_of_a_small_sphere_in_water_um2_per_um3": {"400 to 700 nm": 21, "700 to 1350 nm": 6.3}, "mean_interband_ε2_from_800_to_2500_nm": 37}, "ground_state": {"method": "r²SCAN", "program": "dft", "energy_above_hull_meV_per_atom": 41, "magnetic_order": "none"}, "notes_on_the_results": {"notes": ["The free electrons' plasma energy is 4.86 eV (5.2 along a, 5.1 along b and 4.2 along c). The plasmon is given for light polarised along a, where the crystal conducts best. That polarisation's ε₁ first rises through zero at 3.18 eV, but with an ε₂ of 7.2 that is too damped to count as a plasmon. The lowest zero that is sharp, or has little loss, is the plasmon at 12.89 eV.", "Up to 8 eV, the mean ε₂ of the transitions between bands has local peaks of 11 at 4.4 eV and 4.0 at 6.8 eV. For light polarised along a, the ε₂ of the transitions between bands is already over 1 at 0.3 eV, the lowest energy that is looked at, so no onset is given. A clear window, in which it stays under 1 just above the plasmon, is looked for only where the plasmon lies under 5 eV.", "At 633 nm, by axis, ε is −2.2 + 18i along a, −2.3 + 17i along b and 0.11 + 12i along c. Depending on the polarisation, it reflects 55% along a, 54% along b and 45% along c, a contrast of 10 points.", "Between 0.5 and 5 eV, a small sphere of it in water absorbs with its most prominent peak at 3.06 eV, where its cross-section for each volume is 41 μm² per μm³ and ε is −2.0 + 6.5i for the polarisation that absorbs most. By 5 eV that cross-section has risen further, to 67. The sphere's plasmon needs ε₁ near −3.5 and a small ε₂.", "From 3.88 eV to 4.41 eV, ε₁ is negative for one polarisation and positive for another, and that is the widest of several such stretches. But to count as hyperbolic it has to be larger in size than ε₂ in both, and no such range is 0.05 eV wide. Within that stretch it comes nearest at 4.27 eV, where ε is −0.77 + 11i along a, −1.2 + 10i along b and 1.3 + 10i along c."]}, "run_times": {"this_property": ["r²SCAN single point with independent-particle optics (5 atoms, 600 k-points, 71 bands, k·p interpolation between the k-points): 57 s on 4 vCPUs (AMD EPYC)."]}}